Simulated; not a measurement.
{"formula": "Sr3Ru(CN)3", "space_group": "P6_3/m", "property": "surface energy and work function", "of": {"face": "(1 0 -1 0)", "termination": "N, with Sr at 0.32 Å beneath it as cut"}, "method": {"name": "r²SCAN on a slab", "program": "dft", "known_error": "In our r²SCAN tests on four faces of Fe and Ni, work functions were 0.25 to 1.0 eV too low, and Fe's mean surface energy matched measurement; other magnets' are untested."}, "notes": ["The slab was started in the crystal's magnetic order, and no other was tried at the face.", "The surface stress is rough: in our test on one face of a metal, it went from 0.8 to 1.9 N/m with the mesh and the thickness.", "The cut breaks 8.3 Sr–C (2.84 to 3.13 Å) and 8.3 Sr–N (2.55 to 2.97 Å) bonds per nm², for the two new faces together.", "The slab is bare and stoichiometric. A learned potential (PET-OMat) chose its cut and starting positions, from which r²SCAN relaxed it. A reconstruction may have been missed, and no other thickness was tried.", "The remaining notes are on the crystal's structure and ground state.", "Without a U, r²SCAN can turn an insulating salt or complex with moments into a metal.", "r²SCAN can give a metal moments that are too large, or that the real one lacks, and can choose the wrong order."], "caution": "The crystal's structure or ground state is in some doubt; see the notes after the results.", "values": {"surface_energy_J_per_m2": 0.56, "work_function_eV": 2.67, "tensile_surface_stress_averaged_over_directions_N_per_m": -0.1, "outer_atoms_move_out_from_slab_middle_A": {"N": -0.05}}, "structure": {"cell": {"a": 8.905, "c": 5.43}, "sites": [["Sr", "6h", 0.3666, 0.0682, 0.25], ["Ru", "2c", "1/3", "2/3", 0.25], ["C", "6h", 0.1415, 0.7038, 0.25], ["N", "6h", 0.0266, 0.7426, 0.25]], "relaxed_in": "r²SCAN", "starting_structure": "a guess, made by putting other elements into another crystal's structure, and relaxing or resizing it with learned potentials", "slab": {"atoms": 40, "thickness_A": 15.4, "surface_cell": {"a": 5.43, "b": 8.9, "gamma": 90.0}}}, "ground_state": {"method": "r²SCAN", "program": "dft", "energy_above_hull_meV_per_atom": 0, "magnetic_order": "ferromagnetic", "kind_of_order_is_decided_in_this_method": false}, "notes_on_the_results": {"notes": ["The remaining notes are on the crystal's structure and ground state.", "The magnetic order is undecided, since a rougher run with opposed spins, which are slight within the atomic spheres, ended near or below parallel spins and wasn't followed up."]}, "run_times": {"this_property": ["The learned potential PET-OMat, first guess at the structure, which DFT may not use (20 atoms): 6 s on 4 vCPUs (Intel Xeon).", "The learned potential PET-OMat, screening and relaxations of candidate slabs, 4 runs: from 3.4 min (at most 96 atoms, 1 face) to 10 min (at most 96 atoms, 10 faces) on 16 vCPUs (AMD EPYC), summing to 25 min.", "r²SCAN relaxation in a fixed cell, 4 runs (spin-polarised, cell with vacuum): from 92 s (40 atoms, 25 k-points, 10 steps) to 3.7 min (60 atoms, 21 k-points, 8 steps) on 16 vCPUs (Intel Xeon), summing to 11 min.", "r²SCAN single point, 7 runs: from 21 s (20 atoms, 588 k-points) to 6.6 min (40 atoms, 70 k-points, spin-polarised, cell with vacuum) on 16 vCPUs (Intel Xeon), summing to 20 min.", "r²SCAN single point with band energies (40 atoms, 49 k-points, bands at 8 k-points, cell with vacuum): 25 s on 16 vCPUs (Intel Xeon).", "Together these used 15 vCPU-hours.", "These runs were for 3 cuts of its faces together."]}}